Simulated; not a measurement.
{"formula": "Sm2Zn17", "space_group": "R-3m", "property": "relaxed structure and formation energy", "method": {"name": "r²SCAN", "program": "our DFT code", "known_error": "On compounds of trivalent lanthanides with 4f in the core in our tests, it missed measured volumes by 1.5% and five formation enthalpies by 0.1 eV per atom on average. Its competing phases and elements may have used one too. Put on one zero, their energies agreed within 0.13 meV per atom in nine of ten, but about one magnetic run in fifty ended in another state."}, "notes": ["A learned potential took the relaxation's first steps, and DFT finished it. No distortion of lower symmetry was looked for, except any that an order of spins or orbitals brings, so the crystal may be unstable against one.", "The hull is built from a list of measured and predicted phases of these elements, in the same method. Most of those were relaxed by a learned potential and then loosely by DFT, which in a few left the potential's cell as it was.", "The states at the Fermi level are averaged over about 0.1 eV.", "A label such as Zn1 counts that element's sites, in the structure's order.", "The formation energy is relative to rhombohedral Sm and hcp Zn.", "Sm is calculated as trivalent, with its 4f electrons held in the core, so their moment and levels are left out. Its PAW file is pslibrary's, regenerated with an added f projector that was set by agreement with VASP.", "Holding 4f in the core leaves false steps in formation energy from one lanthanide to the next. The energy above the hull mostly cancels these steps. A frozen 4f shell overstates the lanthanides' contraction."], "values": {"formation_energy_eV_per_atom": -0.301, "energy_above_hull_meV_per_atom": 0, "band_gap_eV": 0.0, "states_at_fermi_level_per_eV_per_atom": 0.2, "unenhanced_sommerfeld_coefficient_mJ_per_K2_per_mol_of_atoms": 0.48, "density_g_per_cm3": 7.88, "volume_Å3_per_atom": 15.66, "magnetic_order_without_4f_moments": "none", "dimensions_of_bonding": 3, "is_polar": false, "nearest_neighbours_Å": {"Zn–Zn": 2.53, "Sm–Zn": 3.09}, "neighbours": {"Sm": "19 Zn at 3.09 to 3.41 Å", "Zn1": "13 Zn at 2.57 to 2.91 Å and 1 Sm at 3.09 Å", "Zn2": "10 Zn (4 at 2.55, 4 at 2.60 and 2 at 2.72 Å) and 2 Sm at 3.38 Å [icosahedron]", "Zn3": "10 Zn at 2.55 to 2.91 Å and 2 Sm at 3.16 Å [distorted icosahedron]", "Zn4": "9 Zn at 2.53 to 2.83 Å and 3 Sm (1 at 3.19, 1 at 3.32 and 1 at 3.41 Å) [distorted icosahedron]"}, "lowest_mixture_of_other_formulas": [{"formula": "Sm3Zn22", "space_group": "I4_1/amd", "share_of_atoms": 0.598, "formation_energy_eV_per_atom": -0.318, "structure_is_from": "the Materials Project"}, {"formula": "SmZn11", "space_group": "I4_1/amd", "share_of_atoms": 0.402, "formation_energy_eV_per_atom": -0.254, "structure_is_by_analogy": true}], "energy_above_that_mixture_meV_per_atom": -9}, "measured": ["Measured at an unlisted temperature: a = 9.019 Å and c = 13.195 Å (Journal of the Less-Common Metals 127, 189, 1987; COD 1522903). The relaxed volume is 4.0% smaller. In the measured cell, the relaxed fractional coordinates put every atom within 0.02 Å of its measured place.", "Measured: volume 16.31 Å³/atom (diffraction)."], "structure": {"cell": {"a": 8.898, "c": 13.02}, "sites": [["Sm", "6c", 0, 0, 0.3355], ["Zn", "6c", 0, 0, 0.0986], ["Zn", "9d", 0.5, 0, 0.5], ["Zn", "18f", 0.2935, 0, 0], ["Zn", "18h", 0.1629, 0.8371, 0.4871]], "relaxed_in": "r²SCAN", "before_relaxation": {"source": "a measured one from the Crystallography Open Database", "space_group": "R-3m", "cell": {"a": 9.019, "c": 13.195}, "sites": [["Sm", "6c", 0, 0, 0.3356], ["Zn", "6c", 0, 0, 0.0991], ["Zn", "9d", 0.5, 0, 0.5], ["Zn", "18f", 0.2956, 0, 0], ["Zn", "18h", 0.1625, 0.8375, 0.4863]]}}, "notes_on_the_results": {"notes": ["Another structure of this formula, one from the Materials Project in space group P6_3/mmc, lies 2 meV per atom above the crystal, which counts as a tie, and has nearly the same volume.", "The relaxed crystal is itself among the listed phases, one from the Materials Project, and the Materials Project or the COD lists a sample in its space group.", "No lower state came from starting with parallel spins.", "Its electrons could fill whole bands, but these overlap the next by at least 0.83 eV."]}, "run_times": {"relaxation_and_ground_state": ["Our DFT code, r²SCAN single point, 2 runs (19 atoms): 16 s (32 k-points, spin-polarised) and 19 s (112 k-points, light settings) on 4 vCPUs (AMD EPYC).", "Our DFT code, r²SCAN single point, 3 runs (19 atoms): from 10 s (112 k-points, spin-polarised, light settings) to 13 s (400 k-points) on 16 vCPUs (AMD EPYC), summing to 34 s.", "Our DFT code, r²SCAN relaxation, 2 runs (19 atoms): 13 s (175 k-points, 5 steps) and 22 s (400 k-points, 4 steps) on 16 vCPUs (AMD EPYC).", "Our DFT code, r²SCAN single point with band energies (19 atoms, 175 k-points, bands at 98 k-points): 19 s on 16 vCPUs (AMD EPYC).", "Together these used 26 vCPU-minutes."]}}